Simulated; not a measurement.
{"title": "Next cycle's ligand exchange, on α-cristobalite SiO₂(101) with 4.9 single silanols per nm²: first YCp₃ binds at O–H and loses Cp as CpH; then H₂O replaces the grafted group's Cp with OH, releasing CpH (twice); and in this step GaMe₃ binds at the grafted group's O–H and loses Me as CH₄", "sort": "next cycle's ligand exchange", "process": "Steps of this sort occur in a precursor's half-cycle of atomic layer deposition. These molecules and this surface are one of many combinations that were calculated for comparison, and need not be a working process.", "equation": "Y–O–H* + GaMe₃ → Y–O–GaMe₂* + CH₄", "notation": "A star marks what is bound to the surface. The atoms before a grafted atom count the surface's hydrogens that its ligands have taken, and it may be bonded to more. Cp is cyclopentadienyl and Me is methyl.", "surface": "α-cristobalite SiO₂(101) with 4.9 single silanols per nm², carrying the product of O–H* + YCp₃ → O–Y(C₅H₅)₂* + CpH, and then of O–Y(C₅H₅)₂* + H₂O → O–Y(C₅H₅)(OH)* + CpH, and then of O–Y(C₅H₅)(OH)* + H₂O → O–Y(OH)₂* + CpH. Its Y atom is bonded to three O and one OH of the face's own", "molecules": ["YCp₃, tris(cyclopentadienyl)yttrium", "H₂O, water", "GaMe₃, trimethylgallium (TMGa)", "CH₄, methane"], "series": [{"series": "on α-cristobalite SiO₂(101) with 4.9 single silanols per nm²: first YCp₃ binds at O–H and loses Cp as CpH; then H₂O replaces the grafted group's Cp with OH, releasing CpH (twice); and in this step MMe₃ binds at the grafted group's O–H and loses Me as CH₄", "what_changes": "the central atom M", "here": "Ga"}, {"series": "on α-cristobalite SiO₂(101) with 4.9 single silanols per nm², at a grafted M–OH: GaMe₃ binds at O–H and loses Me as CH₄", "what_changes": "the hydroxide or amide that is grafted beneath", "here": "Y(OH)₂"}], "method": {"slab": "The slab was cut from the bulk crystal, with two sheets of tetrahedra. Its lowest layers are held at the bulk's places, and their cut bonds are capped with H. Its top was annealed with the learned potential PET-MAD-S 1.6, and r²SCAN+rVV10 then chose among several forms. The cell has r²SCAN+rVV10's own lattice constants. For this record DFT relaxed all but the 40 held atoms of the slab's 116 (YSi₃₂H₁₇O₆₆), in a periodic cell of 12.86 by 12.86 Å at 99° (1.63 nm²) that is 27.5 Å high. Any DFT that went into making the slab beforehand, as for its lattice constants, was done in our DFT code, another plane-wave PAW code.", "dft": "Plane-wave PAW DFT in VASP 6.6.1, with a cutoff of 500 eV, the Γ point alone, Gaussian smearing of 0.01 eV and a dipole correction. Each gas is one molecule in a box, at the same cutoff. The PAW datasets are VASP's C_GW_new, Ga_d, H_GW, O_GW_new, Si and Y_sv, whose projectors are applied in real space on slabs. Structures were converged on r²SCAN+rVV10's own forces, to 0.03 eV/Å unless a doubt says otherwise, by our optimiser, in which a learned potential only chooses the next point. Each energy is then a single point from a fresh start, with its total moment held at a whole number. Where a closed shell on a slab had orbitals that polarise easily, or a narrow gap, a start with opposed moments was tried too, and a triplet if that won, if the gap was narrow or, in r²SCAN+rVV10, if one atom had filled and empty levels close together. A molecule with a small gap was tried at other total moments. Other methods began from r²SCAN+rVV10's moments, and on a slab kept an open shell's total. The lowest state is given, and that search can miss a lower one. The values in HSE06-D3(BJ), rev-vdW-DF2 and RPBE are such single points on r²SCAN+rVV10's structures, and not those methods' own minima or saddles. RPBE has no dispersion term, so can put a state that dispersion binds, as it does a large adsorbed molecule, far too high. Short launches in RPBE start each run, seed its spins, and print the charges of r²SCAN+rVV10's orbitals, which they then hold still. Their energies and forces, of which VASP can warn, aren't used.", "search": "Paths were searched with the potential PET-MAD (PET-MAD-S 1.6, learned from r²SCAN without spin), with D3(BJ) added. From 2 choices of reacting atoms it relaxed 301 poses with the bonds half made, tried to climb from 36 of them to saddles, and drove the bonds from 20 other starts, and found 56 paths, repeats included. A second learned potential made 165 further searches for saddles and relaxed 200 poses of the adsorbed gas. 6 of the lowest paths were then tried in DFT. The record gives one that runs downhill from the gas if there is one, and otherwise the lowest, preferring those without side reactions. Each saddle has a negative curvature in DFT, and was followed down on both sides. A lower path, or another reaction altogether, may exist. Any barrier between the gas and the path's start wasn't searched for in DFT.", "clusters": "A value “on a cluster” is the slab's in HSE06-D3(BJ), plus the named method's less HSE06-D3(BJ)'s on C3H20GaO6Si2Y, which is cut from each structure around the reacting atoms, with H on its 7 cut bonds. A gas is its own cluster. Those runs are PySCF's, all-electron and scalar-relativistic (X2C), with density fitting and no counterpoise correction. The functionals are in x2c-TZVPPall with added diffuse functions, and the VV10 and rVV10 terms are evaluated on densities that were converged without them. Whatever the cluster leaves out, such as most of a molecule's binding by dispersion, stays the hybrid's. As a test of the cut, the change from r²SCAN+rVV10 to HSE06-D3(BJ) in the barrier differs by 0.03 eV between cluster and slab, or 2% of that value. In six other cases, ωB97M-V's values on a cluster lay a mean 0.07 eV (6%) from its values on the whole slab in our DFT code, mostly binding more, and 0.19 eV (25%) for one adsorption.", "zero_point_terms": "They are harmonic, from the vibrations of 16 atoms at and around the reacting bonds, with all the others held. Each is for r²SCAN+rVV10's own states, and needn't suit a method whose value is between others. DFT's are from central differences of 0.03 Å, which soften the turning of an X–H, so that a free H₂'s or HF's reads up to about 200i cm⁻¹. "}, "known_errors": ["This sort of step missed our check against measurements. Against 4 measured apparent activation energies, of silanes with silica's OH and of water with Al–CH₃, with zero-point terms added, r²SCAN+rVV10 was off by 0.27 eV on average (31% of their mean size), and too low in 2. On the same structures the error was 0.26 eV (30%) in HSE06-D3(BJ), 0.28 eV (33%) in rev-vdW-DF2, 0.48 eV (56%) in RPBE. Of 5 differences over 0.3 eV between those cases, r²SCAN+rVV10 had the right sign in 3, and was off by 0.45 eV (55%) on average. One reference was measured in supercritical CO₂, and one is our slope through two measured rates. No barrier of a metal precursor, or on a nitride, was checked. As a rough test of energies, one molecule's ligand exchanges in r²SCAN+rVV10 released this share of a whole cycle's measured heat, which includes the film's condensation: 72% for Al₂O₃. These checks, and any counts of repeated searches, are from calculations in our DFT code, another code. On our DFT code's structures for 81 cases, VASP's barriers and energies differed from that code's by a mean 0.016 eV in r²SCAN+rVV10 (1.4% of their mean size), by 0.009 eV or less in HSE06-D3(BJ) and RPBE (under 1%), and by 0.031 eV in rev-vdW-DF2 (3%). In the 38 quickest of 64 cases that were repeated whole, r²SCAN+rVV10's values differed by a median 0.013 eV (1%). But three of those searches ended with another path or site, and had values up to fourfold, or 1.5 eV, apart.", "In 97 random steps of this kind, searched with one potential, a second search with twice the tries found a path more than 0.1 eV lower, or one with no barrier, in 16, where barriers averaged 0.9 eV. Three slower ones hadn't ended, and neither search can find a mechanism that wasn't among its routes.", "In our DFT code, a finer k-mesh moved barriers and reaction energies by under 0.01 eV on average (under 1%), and by 0.17 eV at most.", "Energies are electronic ones, extrapolated to no smearing, with no zero-point, thermal or entropy terms and no spin–orbit coupling. They hold for this slab and coverage, and the slab's size wasn't varied for this case."], "doubts": ["Some of these results are doubtful; see the notes after them."], "reacting_bonds": {"site_and_mechanism": "at an OH bonded to one Y, with that group's own hydrogen", "bonds_to_form": ["H116–C122", "Ga117–O114"], "bonds_to_break": ["O114–H116", "Ga117–C122"]}, "outcome": "One saddle was found on the path.", "values": [{"quantity": "barrier", "definition": "The energy of the saddle less that of the path's start.", "eV": {"r²SCAN+rVV10": 1.38, "HSE06-D3(BJ)": 1.42, "rev-vdW-DF2": 1.28, "RPBE": 1.17, "ωB97M-V on a cluster": 1.59}, "agreement": "The slab's 3 methods with dispersion span 0.14 eV, or 10% of r²SCAN+rVV10's value.", "zero_point_term_to_add_eV": {"r²SCAN+rVV10": -0.11}}, {"quantity": "saddle's energy from the gas", "definition": "The energy of the saddle less that of the reactants apart. It's negative where the saddle lies below the gas's level.", "eV": {"r²SCAN+rVV10": -0.09, "HSE06-D3(BJ)": 0.02, "rev-vdW-DF2": 0.07, "RPBE": 0.78, "ωB97M-V on a cluster": 0.13}, "agreement": "The slab's 3 methods with dispersion disagree on the sign, and span 0.16 eV. RPBE, without dispersion, has the opposite sign to r²SCAN+rVV10. ωB97M-V on a cluster has the opposite sign to r²SCAN+rVV10.", "zero_point_term_to_add_eV": {"r²SCAN+rVV10": -0.03}}, {"quantity": "reverse barrier", "definition": "The energy of the saddle less that of the path's end.", "eV": {"r²SCAN+rVV10": 1.48, "HSE06-D3(BJ)": 1.6, "rev-vdW-DF2": 1.53, "RPBE": 1.76, "ωB97M-V on a cluster": 1.66}, "agreement": "The slab's 3 methods with dispersion span 0.12 eV, or 8% of r²SCAN+rVV10's value.", "zero_point_term_to_add_eV": {"r²SCAN+rVV10": -0.12}}, {"quantity": "adsorption energy", "definition": "The energy of the path's start less that of the reactants apart. It's negative where the gas binds, before it reacts. Only places near the reacting sites were searched.", "eV": {"r²SCAN+rVV10": -1.48, "HSE06-D3(BJ)": -1.39, "rev-vdW-DF2": -1.21, "RPBE": -0.39, "ωB97M-V on a cluster": -1.46}, "agreement": "The slab's 3 methods with dispersion agree on the sign, and span 0.27 eV, or 18% of r²SCAN+rVV10's value. RPBE, without dispersion, has the same sign as r²SCAN+rVV10.", "zero_point_term_to_add_eV": {"r²SCAN+rVV10": 0.08}}, {"quantity": "reaction energy", "definition": "The energy of the products apart less that of the reactants apart. It's negative where the step releases energy. The surface after was relaxed from this path's end, and may not be in its lowest form.", "eV": {"r²SCAN+rVV10": -1.48, "HSE06-D3(BJ)": -1.48, "rev-vdW-DF2": -1.39, "RPBE": -1.04, "ωB97M-V on a cluster": -1.44}, "agreement": "The slab's 3 methods with dispersion agree on the sign, and span 0.09 eV, or 6% of r²SCAN+rVV10's value. RPBE, without dispersion, has the same sign as r²SCAN+rVV10.", "zero_point_term_to_add_eV": {"r²SCAN+rVV10": 0.07}}, {"quantity": "reaction energy to the lowest product found", "definition": "The same equation's energy, to the lowest product of a separate search over sites and conformers, which a learned potential proposed and DFT relaxed. No path to that product was calculated. This case's series take this value. Its route or site, before it relaxed: at an OH on Y, relaxed from the form that AlMe₃'s search found, with the protons on and beside the graft free to move. In it O104 is bonded to Si81, Ga117 and Y110; O111 is bonded to H113, H112 and Y110; H112 is bonded to O111; H113 is bonded to O111; O114 is bonded to H116, Ga117 and Y110; H116 is bonded to O114; Ga117 is bonded to O104, C126, C118 and O114.", "eV": {"r²SCAN+rVV10": -2.66, "HSE06-D3(BJ)": -2.58, "rev-vdW-DF2": -2.45, "RPBE": -1.95}, "agreement": "The slab's 3 methods with dispersion agree on the sign, and span 0.21 eV, or 8% of r²SCAN+rVV10's value. RPBE, without dispersion, has the same sign as r²SCAN+rVV10."}, {"quantity": "reaction energy before anything leaves", "definition": "The energy of the path's end less that of the reactants apart.", "eV": {"r²SCAN+rVV10": -1.58, "HSE06-D3(BJ)": -1.58, "rev-vdW-DF2": -1.46, "RPBE": -0.98, "ωB97M-V on a cluster": -1.54}, "agreement": "The slab's 3 methods with dispersion agree on the sign, and span 0.12 eV, or 8% of r²SCAN+rVV10's value. RPBE, without dispersion, has the same sign as r²SCAN+rVV10.", "zero_point_term_to_add_eV": {"r²SCAN+rVV10": 0.09}}, {"quantity": "desorption energy of what leaves", "definition": "The energy of the products apart less that of the path's end. It includes the surface's relaxation afterwards, and no barrier to it was searched for.", "eV": {"r²SCAN+rVV10": 0.09, "HSE06-D3(BJ)": 0.1, "rev-vdW-DF2": 0.07, "RPBE": -0.06, "ωB97M-V on a cluster": 0.09}, "agreement": "The slab's 3 methods with dispersion agree on the sign, and span 0.03 eV. RPBE, without dispersion, has the opposite sign to r²SCAN+rVV10.", "zero_point_term_to_add_eV": {"r²SCAN+rVV10": -0.02}}], "rate_constants": {"about": "log₁₀ of rates in s⁻¹ over one saddle at one site, by harmonic transition-state theory. Each takes its method's energies, and r²SCAN+rVV10's quantum vibrations of the atoms that the zero-point terms cover, with those under 50 cm⁻¹ raised to that. The spread is that of the methods with dispersion. It isn't the whole error, since tunnelling, other paths, anharmonic motion and the other atoms' entropy are left out. None is given where a barrier is too low for the theory, or from a molecule that the method binds by under 3kT. They haven't been checked against measurements, and aren't rates of growth or etching.", "tables": [{"of": "From the gas over the saddle. It's for a free site and an ideal gas at 1 Torr, and holds while adsorbed molecules mostly desorb again. None is given where they would mostly fill the site.", "rates": [{"celsius": 200, "log10_per_second": {"r²SCAN+rVV10": null, "HSE06-D3(BJ)": null, "rev-vdW-DF2": -0.4, "RPBE": -7.9, "ωB97M-V on a cluster": null}}, {"celsius": 300, "log10_per_second": {"r²SCAN+rVV10": 1.2, "HSE06-D3(BJ)": 0.1, "rev-vdW-DF2": -0.3, "RPBE": -6.5, "ωB97M-V on a cluster": -0.8}, "spread_in_decades": 2.0}, {"celsius": 400, "log10_per_second": {"r²SCAN+rVV10": 1.0, "HSE06-D3(BJ)": 0.1, "rev-vdW-DF2": -0.2, "RPBE": -5.5, "ωB97M-V on a cluster": -0.6}, "spread_in_decades": 1.6}]}, {"of": "From the path's start over the saddle. The molecule can desorb instead, so this doesn't rank gases by how readily they react.", "rates": [{"celsius": 100, "log10_per_second": {"r²SCAN+rVV10": -4.0, "HSE06-D3(BJ)": -4.4, "rev-vdW-DF2": -2.6, "RPBE": -1.1, "ωB97M-V on a cluster": -6.8}, "spread_in_decades": 4.2}, {"celsius": 200, "log10_per_second": {"r²SCAN+rVV10": -0.3, "HSE06-D3(BJ)": -0.7, "rev-vdW-DF2": 0.8, "RPBE": 2.0, "ωB97M-V on a cluster": -2.5}, "spread_in_decades": 3.3}, {"celsius": 300, "log10_per_second": {"r²SCAN+rVV10": 2.1, "HSE06-D3(BJ)": 1.8, "rev-vdW-DF2": 3.0, "RPBE": 4.0, "ωB97M-V on a cluster": 0.3}, "spread_in_decades": 2.7}, {"celsius": 400, "log10_per_second": {"r²SCAN+rVV10": 3.8, "HSE06-D3(BJ)": 3.5, "rev-vdW-DF2": 4.5, "RPBE": 5.4, "ωB97M-V on a cluster": 2.2}, "spread_in_decades": 2.3}]}]}, "notes": ["In the search for the lowest product the protons around the graft could move. So its bridging O usually keeps an H, with a neighbouring group having lost one instead, and the graft can gain a further bond to the surface. The equation shows neither.", "HSE06-D3(BJ)'s exact exchange is on VASP's coarser grid (PRECFOCK = Fast). "], "states": {"about": "All of these are r²SCAN+rVV10's, unless a key names another method. An atom's number is its place in the cell, and a bonded neighbour is any atom within about 1.3 times the sum of the covalent radii, which at a saddle can be a mere contact. Energies count from the surface before the step, with any arriving gas far away. An imaginary wavenumber is from DFT's curvature along a direction that the optimiser's model gave, so its size is roughly a lower limit. Stiff vibrations are the harmonic ones above 1300 cm⁻¹, of the atoms around the reacting bonds alone. A slab's gap and edges are those of the whole thin slab at its k-points, surface states and underside included, so they aren't the material's own. Where a molecule has no bound empty level, its LUMO is a state of its box. The dipole is the whole cell's, and is positive where its positive end is on top. Bader's charges are from VASP's smooth valence density, in basins that critic2 found, and in tests lay up to 0.23 e from those of our DFT code (about 6% of Si's, and 10% of H's). ", "in_order": [{"state": "the surface before the step", "is": "a minimum", "lengths_Å": {"O114–H116": 0.95}, "stiff_vibrations_per_cm": [3930], "bonded_neighbours_Å": {"O114": "H116 0.95, Y110 2.03", "H116": "O114 0.95"}, "bader_charges_e": {"O114": -1.39, "H116": 0.64}, "gap_eV": {"r²SCAN+rVV10": 5.63, "HSE06-D3(BJ)": 6.6}, "band_edges_from_the_vacuum_eV": {"r²SCAN+rVV10": {"highest_filled": -6.86, "lowest_empty": -1.23}, "HSE06-D3(BJ)": {"highest_filled": -7.75, "lowest_empty": -1.15}}, "dipole_e_Å": 0.36}, {"state": "the arriving gas", "is": "a molecule of GaC₃H₉", "lengths_Å": {"Ga117–C122": 1.96}, "bonded_neighbours_Å": {"Ga117": "C118 1.96, C126 1.96, C122 1.96", "C122": "H124 1.09, H125 1.09, H123 1.10, Ga117 1.96"}, "bader_charges_e": {"Ga117": 1.25, "C122": -0.36}, "homo_lumo_gap_eV": {"r²SCAN+rVV10": 5.4, "HSE06-D3(BJ)": 6.14}}, {"state": "the path's start", "is": "a minimum", "energy_eV": -1.48, "lengths_Å": {"H116–C122": 3.05, "Ga117–O114": 2.02, "O114–H116": 0.96, "Ga117–C122": 1.97}, "bonded_neighbours_Å": {"O114": "H116 0.96, Ga117 2.02, Y110 2.17", "H116": "O114 0.96", "Ga117": "C122 1.97, C126 2.00, C118 2.03, O114 2.02", "C122": "H125 1.09, H123 1.09, H124 1.09, Ga117 1.97"}, "bader_charges_e": {"O114": -1.35, "H116": 0.64, "Ga117": 1.37, "C122": -0.37, "sum over the atoms from the gas": -0.05}, "gap_eV": {"r²SCAN+rVV10": 4.71, "HSE06-D3(BJ)": 5.41}, "dipole_e_Å": 0.13}, {"state": "the saddle", "is": "a saddle", "energy_eV": -0.09, "lengths_Å": {"H116–C122": 1.4, "Ga117–O114": 1.93, "O114–H116": 1.27, "Ga117–C122": 2.23}, "angles_deg": {"O114–H116–C122": 162, "Ga117–C122–H116": 54, "H116–O114–Ga117": 65, "C122–Ga117–O114": 78}, "imaginary_wavenumber_per_cm": 1379, "bonded_neighbours_Å": {"O114": "Ga117 1.93, Y110 2.09", "H116": "C122 1.40, Ga117 1.81", "Ga117": "H116 1.81, O114 1.93, C126 1.97, C118 1.98, C122 2.23", "C122": "H124 1.09, H125 1.09, H123 1.10, H116 1.40, Ga117 2.23"}, "bader_charges_e": {"O114": -1.33, "H116": 0.43, "Ga117": 1.43, "C122": -0.33}, "gap_eV": {"r²SCAN+rVV10": 4.47, "HSE06-D3(BJ)": 5.24}, "dipole_e_Å": 0.09}, {"state": "the path's end", "is": "a minimum", "energy_eV": -1.58, "lengths_Å": {"H116–C122": 1.09, "Ga117–O114": 1.81, "O114–H116": 2.67, "Ga117–C122": 3.5}, "bonded_neighbours_Å": {"O114": "Ga117 1.81, Y110 2.01", "H116": "C122 1.09", "Ga117": "O114 1.81, O104 2.32, C126 1.96, C118 1.98", "C122": "H124 1.09, H125 1.09, H123 1.09, H116 1.09"}, "bader_charges_e": {"O114": -1.34, "H116": 0.01, "Ga117": 1.48, "C122": -0.01}, "gap_eV": {"r²SCAN+rVV10": 4.3, "HSE06-D3(BJ)": 4.95}, "dipole_e_Å": 0.3, "other_bonds_since_the_reactants": "O104–Ga117 formed, and O78–Y110 and O104–Y110 parted"}, {"state": "the surface after the step", "is": "a minimum", "lengths_Å": {"Ga117–O114": 1.81}, "bonded_neighbours_Å": {"O114": "Ga117 1.81, Y110 2.01", "Ga117": "O114 1.81, O104 2.31, C126 1.96, C118 1.98"}, "bader_charges_e": {"O114": -1.34, "Ga117": 1.48}, "gap_eV": {"r²SCAN+rVV10": 4.32, "HSE06-D3(BJ)": 4.97}, "band_edges_from_the_vacuum_eV": {"r²SCAN+rVV10": {"highest_filled": -5.76, "lowest_empty": -1.44}, "HSE06-D3(BJ)": {"highest_filled": -6.4, "lowest_empty": -1.43}}, "dipole_e_Å": 0.31, "other_bonds_since_the_reactants": "O104–Ga117 formed, and O78–Y110 and O104–Y110 parted"}, {"state": "the leaving gas", "is": "a molecule of CH₄", "lengths_Å": {"H116–C122": 1.09}, "bonded_neighbours_Å": {"H116": "C122 1.09", "C122": "H116 1.09, H123 1.09, H125 1.09, H124 1.09"}, "bader_charges_e": {"H116": 0.0, "C122": 0.05}, "homo_lumo_gap_eV": {"r²SCAN+rVV10": 9.68, "HSE06-D3(BJ)": 10.15}}]}, "structures": {"about": "Positions in Å of the reacting groups and the atoms that hold them, with the vacuum along +z. The slab is periodic in its plane, so two bonded atoms may be printed a cell apart. The minima and saddles are r²SCAN+rVV10's.", "the path's start": "O104 4.61 11.82 14.29; Y110 2.40 12.86 14.81; O114 3.14 12.70 16.84; H116 2.72 12.54 17.69; Ga117 4.89 13.67 17.01; C118 4.76 14.97 15.44; H119 4.28 14.74 14.48; H120 5.81 15.14 15.18; H121 4.32 15.91 15.78; C122 4.76 14.52 18.78; H123 5.64 15.15 18.98; H124 4.71 13.78 19.58; H125 3.88 15.16 18.85; C126 6.27 12.24 16.76; H127 5.85 11.23 16.77; H128 6.90 12.36 15.87; H129 6.96 12.27 17.61", "the saddle": "O104 4.58 11.86 14.27; Y110 2.24 12.89 14.88; O114 3.36 13.19 16.61; H116 3.70 13.65 17.75; Ga117 5.21 13.70 16.75; C118 5.61 15.38 15.78; H119 5.63 15.15 14.71; H120 6.59 15.75 16.09; H121 4.84 16.13 15.97; C122 4.46 14.19 18.79; H123 5.48 14.59 18.92; H124 4.35 13.42 19.55; H125 3.80 15.04 19.01; C126 6.44 12.17 16.84; H127 5.90 11.24 17.04; H128 7.03 12.06 15.92; H129 7.17 12.29 17.65", "the path's end": "O104 4.93 11.70 14.31; Y110 1.31 12.85 15.21; O114 2.99 12.76 16.32; H116 3.52 14.30 18.44; Ga117 4.77 13.06 16.18; C118 5.25 14.81 15.39; H119 4.65 15.02 14.49; H120 6.31 14.83 15.13; H121 5.04 15.59 16.13; C122 4.16 14.80 19.16; H123 5.15 14.96 18.73; H124 4.26 14.17 20.05; H125 3.73 15.76 19.45; C126 5.93 11.94 17.29; H127 5.47 10.96 17.45; H128 6.90 11.78 16.81; H129 6.10 12.39 18.27"}, "notes_on_the_results": {"doubts": ["On the prepared surface one OH had gained or lost an atom, which the equations don't show."]}, "run_times": ["search for the lowest product with the learned potential PET-MAD and D3(BJ), 4 runs (127 to 143 atoms): 456 to 957 s each on 16 vCPUs (AMD EPYC).", "first guesses at the step's saddles with the learned potential PET-MAD and D3(BJ), 4 runs (127 to 143 atoms): 342 to 660 s each on 16 vCPUs (AMD EPYC, Intel Xeon).", "relaxations with a learned potential, and not DFT, 5 runs (116 to 132 atoms): 39 to 54 s each on one shared H100.", "checks of the proposed structures with the learned potential PET-MAD and D3(BJ), 5 runs (127 to 143 atoms): 54 to 301 s each on 8 vCPUs (AMD EPYC, Intel Xeon).", "search for the step's paths with the learned potential PET-MAD and D3(BJ) (129 atoms): 4,340 s on 16 vCPUs (AMD EPYC).", "searches for saddles and their ends with a learned potential, and not DFT, 3 runs (129 atoms): 42 to 147 s each on one shared H100.", "relaxations with the learned potential PET-MAD and D3(BJ), 2 runs (124 atoms): 71 to 140 s each on 16 vCPUs (Intel Xeon).", "single points of a molecule or a capped cluster in HSE06-D3(BJ), ωB97M-V, r²SCAN+rVV10, in a triple-zeta basis, in PySCF, 3 runs (5 to 20 atoms): 10 to 175 s each on 8 vCPUs (AMD EPYC, Intel Xeon).", "single points of a molecule or a capped cluster in HSE06-D3(BJ), ωB97M-V, r²SCAN+rVV10, in a triple-zeta basis, in PySCF, 4 runs (28 to 33 atoms): 291 to 623 s each on 16 vCPUs (AMD EPYC, Intel Xeon)."]}